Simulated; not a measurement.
{"formula": "NaHgNpCl6", "space_group": "P312", "property": "refractive index and optical absorption", "method": {"name": "r²SCAN+rVV10 by independent particles, moved to HSE06's gap, without excitons, local fields, phonons or spin–orbit coupling", "program": "dft", "known_error": "We have no test on magnets, and in our tests on 54 other crystals with direct gaps over 1.2 eV, it missed the refractive index measured below the gap by 3% on average."}, "notes": ["In a magnet one shift for all transitions is crude, and those within an ion's own shell, which colour many such crystals, are missing. With Np, spin–orbit coupling could lower the edge by anything from almost nothing to about 1.2 eV, and no value from this spectrum is corrected for that. If p, d or f levels of Hg and Np form a band edge, spin–orbit coupling mixes them, which can brighten a weak or forbidden transition, though not one that parity forbids. r²SCAN+rVV10 misplaces the f levels of Np, so the transitions from or to them are unreliable.", "Spin–orbit coupling, which is left out, splits a partly filled f shell, and may change the gap and this spectrum markedly.", "The onsets share the error of HSE06's gap. We have no test on such magnets, and in our tests on four magnetic dioxides of actinides HSE06 missed the measured gap by 0.3 eV on average.", "Coordinates of k are in the reciprocal axes of the conventional cell.", "The remaining notes are on the crystal's structure and ground state.", "A partly filled 5f shell has several states in r²SCAN, and a calculation can end in one that is up to 0.1 eV per atom above the lowest, with another gap and another ranking of the magnetic orders.", "The ground state's moments on neptunium are the spins alone, without the orbital moments that spin–orbit coupling brings. The real moments on neptunium, and their order, may be quite different, or they may vanish.", "r²SCAN puts the filled 5f levels of neptunium too high and the empty ones too low, so the real gap may be much wider than r²SCAN's, as it was by 1.5 to 2 eV in our tests of three dioxides.", "The ground state's two gaps alone don't show whether spin–orbit coupling has inverted the bands.", "With spin–orbit coupling a gap in r²SCAN+rVV10 is usually too narrow, unless the bands are inverted, so it needn't be nearer the real one than the gap without.", "r²SCAN+rVV10 can choose the wrong magnetic order, or give one to a crystal that really has none."], "caution": "The crystal's structure or ground state is in some doubt; see the notes after the results.", "values": {"refractive_index_at_long_wavelengths": 2.49, "electronic_permittivity": 6.19, "refractive_index_at_589_nm": 1.68, "refractive_index_at_589_nm_by_polarisation": {"across c": 1.7, "along c": 1.63}, "birefringence_at_long_wavelengths": 0.071, "birefringence_at_589_nm": 0.07, "abbe_number": null, "onset_of_direct_absorption_at_1_per_μm_eV": 1.07, "onset_above_band_gap_eV": 0.34, "onset_of_direct_absorption_at_10_per_μm_eV": 1.07, "direct_absorption_at_589_nm_per_μm": 0, "efficiency_of_an_ideal_solar_cell_0.5_μm_thick_by_direct_absorption_percent": 9.8}, "structure": {"cell": {"a": 6.902, "c": 6.098}, "sites": [["Na", "1a", 0, 0, 0], ["Hg", "1d", "1/3", "2/3", 0.5], ["Np", "1e", "2/3", "1/3", 0], ["Cl", "6l", 0.3474, 0.0226, 0.7559]], "relaxed_in": "r²SCAN+rVV10", "starting_structure": "a calculated one from the Alexandria database"}, "ground_state": {"method": "r²SCAN+rVV10", "program": "dft", "energy_above_hull_meV_per_atom": 124, "magnetic_order": "ferromagnetic"}, "notes_on_the_results": {"notes": ["Every transition is moved up by 0.49 eV, which makes the least direct gap 1.07 eV, as in HSE06. The band gap in HSE06 is 0.73 eV, and without a phonon or the flip of a spin nothing is absorbed between the two.", "The transition across r²SCAN+rVV10's least direct gap, at a point near k = (0.12, 0.13, 0.44), is weak: its Kane energy 2|p|²/m is 0.11 eV, as a mean over polarisations (0.07 across c and 0.20 along c). That is summed over the 2 transitions within about 0.03 eV of the lowest. No transition at that point up to 3.0 eV higher has a mean Kane energy of 1 eV. But absorption is strong just above that gap, so the transition across the least direct gap doesn't describe the edge.", "Up to 8 eV, the mean ε₂, smoothed by 0.1 eV, has 5 peaks, of which the lowest in energy and the most prominent are 15 at 1.2 eV, 2.9 at 4.0 eV, 3.3 at 5.3 eV and 2.7 at 7.4 eV.", "The mean index rises by 0.4004 from 656 to 486 nm, for an Abbe number of 1.7, which doesn't count, since the crystal absorbs at or near those wavelengths.", "Sunlight (AM1.5G) offers 59.1 mA/cm² above the band gap of 0.73 eV, of which a film 500 nm thick on a mirror, with no reflection at its front, absorbs 24.9 by direct transitions. With only the radiative loss of a perfect absorber with that gap, a film's efficiency would be 9.8%.", "The remaining notes are on the crystal's structure and ground state.", "The crystal's relaxation moved far from the starting structure.", "The crystal's strongest bonds, judged by their lengths, formed layers before its relaxation, and now form a three-dimensional network."]}, "run_times": {"this_property": ["HSE06 single point with band energies, 2 runs (9 atoms, 36 k-points, bands at 5 k-points, spin-polarised): 2.0 to 2.7 min each on 16 vCPUs (Intel Xeon).", "PBEsol+U single point, 2 runs (9 atoms, 12 k-points, spin-polarised): 4 to 30 s each on 4 vCPUs (AMD EPYC).", "PBEsol+U search for the lowest filling of the orbitals (9 atoms, 12 k-points, spin-polarised, light settings): 11 s on 4 vCPUs (AMD EPYC).", "r²SCAN+rVV10 single point with independent-particle optics, 2 runs (9 atoms, 192 k-points, spin-polarised): 42 s (1 k-point for the optics, 27 empty bands) and 92 s (58 empty bands, k·p interpolation between the k-points) on 16 vCPUs (AMD EPYC).", "Together these used 1.9 vCPU-hours."]}}